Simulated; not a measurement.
{"formula": "CdAlAsSe", "space_group": "R3m", "property": "point defect", "of": {"defect": "As on Se's site"}, "method": {"name": "r²SCAN+rVV10 supercell at one k-point, searched from several starting structures in PBEsol, corrected for its size, and set against HSE06's band edges", "program": "VASP 6.6.1, with our DFT code for the band edges and the permittivity, and pydefect 0.10.1 for the correction", "known_error": "This sort of defect wasn't checked systematically, but donors' levels deeper than 0.1 eV were 0.4 eV from measured ones on average, and anion vacancies' 0.6 eV, and localised holes were up to 0.8 eV too deep; formation energies were 0.5 eV off for Schottky and Frenkel pairs, nearly all in halides, and a like calculation of neutral oxygen vacancies was 0.8 eV off."}, "notes": ["Charges from +1 to −1 were calculated, in a supercell of 48 atoms whose images lie 11.0 Å apart. There, at one mean-value k-point, away from Γ, VASP relaxed eight defect structures with PBEsol, and then, with r²SCAN+rVV10, the best at each charge that the defect held. A relaxation stops, often at its first step in the second functional, once it is predicted to gain under 4 meV more in the first or 8 meV in the second, and that gain is counted. One that runs out of steps may have up to 50 meV left. The size correction (after Kumagai and Oba) uses a static permittivity of 10.0 to 10.5 by axis.", "Only the nearest neighbours are listed, so longer bonds may be left out.", "The remaining notes are on the crystal's structure and ground state.", "The gap in r²SCAN+rVV10 is typically 20 to 30% too narrow, by our tests."], "caution": "Some of these results are doubtful; see the notes after them.", "structure": {"cell": {"a": 4.104, "c": 20.663}, "sites": [["Cd", "3a", 0, 0, 0], ["Al", "3a", 0, 0, 0.4935], ["As", "3a", 0, 0, 0.1254], ["Se", "3a", 0, 0, 0.6105]], "relaxed_in": "r²SCAN+rVV10", "starting_structure": "a calculated one, made by putting other elements into a structure from the Materials Project or the Crystallography Open Database and relaxing it with the learned potential PET-OMat"}, "values": {"host_band_gap_eV": 2.01, "stable_charges": [0, -1], "further_charges_may_be_stable": true, "transition_levels": [{"charges": "0/-1", "above_valence_band_eV": 0.7, "below_conduction_band_eV": 1.3, "kind": "hole localised at the defect"}], "formation_energy_with_fermi_level_at_valence_band_top_eV": {"+1": 1.12, "0": 0.81, "-1": 1.52}, "formation_energy_with_fermi_level_in_mid_gap_eV": 0.51, "growth_for_these_energies": {"favours_the_defect": "most", "chemical_potentials_from_elements_at_0_K_eV": {"As": -0.1, "Se": -1.26}, "in_equilibrium_with": ["the phases into which the crystal would decompose, in its place", "solid AlAs from the Materials Project", "solid CdAs from the Materials Project"]}, "opposite_growth": {"chemical_potentials_from_elements_at_0_K_eV": {"As": -0.78, "Se": -1.45}, "in_equilibrium_with": ["the phases into which the crystal would decompose, in its place", "elemental Cd", "solid CdAl₂Se₄ from the Materials Project"], "adds_to_formation_energy_eV": 0.49}, "unpaired_electrons": {"0": 1, "-1": 0}}, "ground_state": {"method": "r²SCAN+rVV10", "program": "our DFT code", "energy_above_hull_meV_per_atom": 11, "magnetic_order": "none"}, "notes_on_the_results": {"notes": ["Aligned by the mean electrostatic potential, HSE06's valence-band top lies 0.24 eV below r²SCAN+rVV10's, and its conduction-band bottom 0.14 eV above r²SCAN+rVV10's, whose gap is 1.62 eV with the supercell's settings. Unless it is said below, a deep level stays put while those edges move, so its depth changes by that edge's shift.", "At the level (0/−1) the hole is localised on a single As (one with 1 Al and 3 Cd neighbours). Its energy is taken from the orbital that it empties, in the distorted cell with that orbital filled, since r²SCAN would spread it out, and moves with the valence-band top from r²SCAN to HSE06. In our tests holes that spread this far over their neighbours came out 0.2 to 0.3 eV too deep in a cell of the usual size. It isn't known whether the defect can turn positive, since no starting structure put a second hole into the first one's distortion.", "At a charge of −1, it has 1 Al at 2.37 Å and 3 Cd at 2.54 Å, where Se had 1 Al at 2.42 Å and 3 Cd at 2.64 Å. At a charge of 0 the defect has the localised hole. 39% of its orbital is on one As, with 10% on one Cd and 12% in all on two Se nearby. The As's bond to Al, of 2.37 Å, lengthens by 0.04 Å, and its 3 bonds to Cd, of 2.54 Å, lengthen by between 0.04 and 0.14 Å.", "At a charge of +1 it or the atoms near it can rearrange, but the best such structure that was found misses being stable by 0.31 eV where it comes nearest: it has 1 Al at 2.49 Å, 1 Se at 2.62 Å and 3 Cd at 2.63 to 2.91 Å, where Se had 1 Al at 2.42 Å and 3 Cd at 2.64 Å, and lies 0.7 Å off the site, and one Se atom has moved 0.9 Å towards the defect's site.", "These energies put the crystal 11 meV per atom above its competing phases of other formulas, which is within the functional's error, so it is taken as level with them, which narrows the chemical potentials' range or fixes them.", "The following capture's numbers are only for information, and aren't settled, since the carrier is loosely trapped, and in GaN such a one's emission came out 0.8 eV too low. At a charge of 0 the defect can capture an electron from the conduction-band bottom, which frees 1.30 eV. The atoms then move, by 3.6 amu^½ Å in mass-weighted distance, and give 0.27 eV to phonons, so the emission peaks at 1.04 eV. Of that relaxation, 0.07 eV is the correction for the cell's size, mostly for the ions' polarisation beyond it. The motion and its forces are only those within the cell. By the forces that set off that motion, the phonons' mean energy is 23 meV, and so the Huang–Rhys factor is 12. That makes the band 0.18 eV wide at half its height in the cold, and 0.28 eV at 300 K. The two states' parabolas cross 1.0 eV up, which is the classical barrier to capture without light. Any error in HSE06's gap passes into these energies.", "With the Fermi level less than 0.49 eV below the conduction-band bottom its energy is below zero, so it would form until it had pushed the Fermi level back."]}, "run_times": {"this_property": ["Our DFT code, r²SCAN single point, 2 runs (4 atoms): 6 s (108 k-points) and 7 s (400 k-points) on 4 vCPUs (Intel Xeon 6975P-C).", "Our DFT code, r²SCAN single point with band energies, 3 runs (4 atoms): from 4 s (108 k-points, bands at 3 k-points) to 10 s (108 k-points, bands at 68 k-points) on 4 vCPUs, summing to 21 s.", "Our DFT code, HSE06 single point (4 atoms, 108 k-points): 13 s on 16 vCPUs (AMD EPYC).", "Our DFT code, r²SCAN DFPT Γ-point phonons, permittivity and Born charges with their ground state (4 atoms, 196 k-points, 9×9×9 k-mesh for the density and further k-points of its own for the field's response): 78 s on 4 vCPUs (AMD EPYC).", "pydefect, finite-size charge corrections, 14 runs: 2 to 5 s each on 4 vCPUs, summing to 37 s.", "Its runs, timed or not, include those on the perfect crystal, and any on an element, but not those behind its hull of competing phases."]}}